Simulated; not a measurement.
{"formula": "RbKPbS2", "space_group": "C2/m", "property": "electric field gradients and quadrupole couplings", "method": {"name": "r²SCAN+rVV10", "program": "dft", "known_error": "In our tests on 74 crystals, 83 quadrupole couplings of various elements lay typically 10% from the measured ones, and within 25% four times in five, though small ones can be far off."}, "notes": ["The gradients are for atoms at rest. Vzz is the tensor's principal value of largest size. A coupling is the size of eQVzz/h, for the isotope's tabulated quadrupole moment Q (Stone, IAEA, INDC(NDS)-0833, 2021). A site's number counts its element's sites in the structure's order.", "Spin–orbit coupling is left out, which can move the gradients at and beside Pb. In our tests it moved some heavy elements' by next to nothing, and Bi's in Bi₂Se₃ by over half.", "We haven't compared a gradient at Pb with measurement, so the known error doesn't cover it."], "caution": "Some of these results are doubtful; see the notes after them.", "values": {"sites": {"Rb": {"Vzz_1e21_V_per_m2": -6.64, "asymmetry": 0.18, "isotope": "87Rb", "quadrupole_coupling_size_MHz": 21.4, "highest_NQR_line_MHz": 10.8}, "K": {"Vzz_1e21_V_per_m2": -1.24, "asymmetry": 0.2, "Vzz_axis": "along c", "isotope": "39K", "quadrupole_coupling_size_MHz": 1.8, "highest_NQR_line_MHz": 0.908}, "Pb": {"Vzz_1e21_V_per_m2": -30.7, "asymmetry": 0.17}, "S1": {"Vzz_1e21_V_per_m2": 8.34, "asymmetry": 0.93, "isotope": "33S", "quadrupole_coupling_size_MHz": 14.0, "highest_NQR_line_MHz": 7.95}, "S2": {"Vzz_1e21_V_per_m2": 9.68, "asymmetry": 0.27, "isotope": "33S", "quadrupole_coupling_size_MHz": 16.2, "highest_NQR_line_MHz": 8.22}}}, "structure": {"cell": {"a": 16.202, "b": 4.396, "c": 10.823, "beta": 102.56}, "sites": [["Rb", "4i", 0.1258, 0, 0.1271], ["K", "4i", 0.1647, 0, 0.564], ["Pb", "4i", 0.4827, 0, 0.3282], ["S", "4i", 0.0684, 0, 0.8185], ["S", "4i", 0.3561, 0, 0.6508]], "relaxed_in": "r²SCAN+rVV10", "starting_structure": "a calculated one from the Alexandria database"}, "ground_state": {"method": "r²SCAN+rVV10", "program": "dft", "energy_above_hull_meV_per_atom": 92, "magnetic_order": "none"}, "notes_on_the_results": {"notes": ["Where the asymmetry is near 1, Vzz's sign and axis say little.", "The remaining notes are on the crystal's structure and ground state.", "Spin–orbit coupling narrows the gap in r²SCAN+rVV10 little, if at all. In our tests on such compounds of Pb, Bi or Po, that gap was typically 20 to 30% narrower than HSE06's, which may itself be too wide."]}, "run_times": {"this_property": ["r²SCAN+rVV10 single point with electric field gradients (10 atoms, 120 k-points): 15 s on 16 vCPUs (Intel Xeon)."]}}